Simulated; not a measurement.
{"formula": "Ag2CuFeF7", "space_group": "C2/c", "property": "electronic permittivity and Born charges", "method": {"name": "HSE06 perturbation theory, with the ions held, on the structure from r²SCAN+U (U = 2.5 eV on Fe), in its magnetic order", "program": "dft", "known_error": "In our tests of HSE06 on 15 magnetic insulators, beside four in which it gave no value or didn't finish, the electronic permittivity was typically 6% from the measured one, and no crystal's mean error was much over 10%, except in two compounds of Eu, whose values were 20 and 51% too high."}, "notes": ["The indices and the reflectance, at normal incidence, hold well below the gap and above the vibrations, and the polarisability is by Clausius and Mossotti's relation. A single permittivity is a mean over directions, and the single index and the reflectance follow from the mean electronic permittivity. The principal indices are listed lowest first, and the birefringence is their spread.", "Tensors have x along a and y in the plane of a and b, and a Born tensor is that of the atom at its site's listed position, with a row for each direction of the field. An element's sites are numbered in the structure's order.", "The structure's stability wasn't tested in HSE06.", "The remaining notes are on the crystal's structure and ground state.", "r²SCAN+U can choose the wrong magnetic order, or give one to a crystal that really has none."], "caution": "Some of these results are doubtful; see the notes after them.", "values": {"electronic_permittivity": 2.7, "refractive_index": 1.64, "principal_refractive_indices": [1.61, 1.651, 1.663], "birefringence": 0.054, "reflectance_below_the_gap": 0.059, "electronic_polarisability_Å3_per_formula_unit": 12.7, "electronic_permittivity_tensor": [[2.73, 0, 0.01], [0, 2.77, 0], [0.01, 0, 2.59]], "born_charges_e": [{"site": "Ag1", "mean": 1.36, "tensor": [[1.51, -0.04, -0.03], [-0.05, 1.3, 0.23], [-0.04, 0.15, 1.27]]}, {"site": "Ag2", "mean": 1.36, "tensor": [[1.36, 0.12, -0.1], [0.09, 1.49, 0.05], [-0.07, 0.03, 1.24]]}, {"site": "Cu", "mean": 2.24, "tensor": [[2.38, 0.14, -0.03], [0.06, 2.29, 0.16], [0.01, 0.18, 2.05]]}, {"site": "Fe", "mean": 3.65, "tensor": [[3.68, -0.09, 0.06], [0, 3.74, -0.12], [-0.07, 0.04, 3.51]]}, {"site": "F1", "mean": -1.31, "tensor": [[-1.29, 0, 0.66], [0, -0.79, 0], [0.67, 0, -1.83]]}, {"site": "F2", "mean": -1.27, "tensor": [[-1.11, 0.32, -0.18], [0.32, -1.43, 0.35], [-0.15, 0.32, -1.26]]}, {"site": "F3", "mean": -1.23, "tensor": [[-1.58, 0.53, -0.03], [0.53, -1.16, 0.15], [-0.05, 0.16, -0.95]]}, {"site": "F4", "mean": -1.16, "tensor": [[-1.13, -0.16, -0.06], [-0.16, -1.42, -0.07], [-0.05, -0.06, -0.91]]}]}, "structure": {"cell": {"a": 12.566, "b": 7.474, "c": 7.552, "beta": 124.05}, "sites": [["Ag", "4a", 0, 0, 0], ["Ag", "4c", 0.25, 0.25, 0], ["Cu", "4d", 0.25, 0.25, 0.5], ["Fe", "4b", 0, 0.5, 0], ["F", "4e", 0, 0.5697, 0.25], ["F", "8f", 0.1156, 0.3073, 0.149], ["F", "8f", 0.1419, 0.3364, 0.5943], ["F", "8f", 0.1577, 0.0316, 0.4231]], "relaxed_in": "r²SCAN+U (U = 2.5 eV on Fe)", "starting_structure": "a guess, made by putting other elements into another crystal's structure, and relaxing or resizing it with learned potentials"}, "ground_state": {"method": "r²SCAN+U", "program": "dft", "energy_above_hull_meV_per_atom": 7, "magnetic_order": "antiferromagnetic"}, "notes_on_the_results": {"notes": ["Where the gap without exact exchange is narrow or closed, as it is here, HSE06's electronic permittivity can be far off.", "The remaining notes are on the crystal's structure and ground state.", "The crystal's relaxation began in space group Imma with 22 atoms in the primitive cell, and didn't keep that symmetry.", "The crystal has moments on Cu, which has no U, and in our tests on such compounds the gap in r²SCAN+U was typically a third of HSE06's."]}, "run_times": {"this_property": ["HSE06 single point (22 atoms, 3×3×3 k-mesh, spin-polarised): 46 s on 16 vCPUs (AMD EPYC).", "HSE06 DFPT permittivity and Born charges with their ground state (22 atoms, 3×3×3 k-mesh, further k-points of its own for the field's response, spin-polarised): 18 min on 32 vCPUs (Intel Xeon).", "Together these used 10 vCPU-hours."]}}